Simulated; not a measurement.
{"formula": "Pb2VO2F5", "space_group": "P-1", "property": "dielectric response", "method": {"name": "r²SCAN perturbation theory, at 0 K", "program": "dft", "known_error": "In our tests of r²SCAN on salts of Pb or Bi, without spin–orbit coupling, the static permittivity was typically 17% from the measured one and up to 68% (12 crystals), and no electronic permittivity under 10 was compared with a measurement."}, "notes": ["The indices and the reflectance, at normal incidence, hold well below the gap and above the vibrations, and the polarisability is by Clausius and Mossotti's relation. A single permittivity is a mean over directions, and the single index and the reflectance follow from the mean electronic permittivity. The principal indices are listed lowest first, and the birefringence is their spread.", "Tensors have x along a and y in the plane of a and b, and a Born tensor is that of the atom at its site's listed position, with a row for each direction of the field. An element's sites are numbered in the structure's order.", "The listed frequencies are harmonic, at Γ and transverse, with each degenerate set given once. Stability away from Γ wasn't calculated.", "The remaining notes are on the crystal's structure and ground state.", "In our tests on thirteen oxides of pentavalent V, the gap in r²SCAN was from 13% narrower than the measured one to 30% wider, and more often wider."], "structure": {"cell": {"a": 5.738, "b": 7.319, "c": 8.232, "alpha": 100.53, "beta": 109.45, "gamma": 109.98}, "sites": [["Pb", "2i", 0.0133, 0.241, 0.3899], ["Pb", "2i", 0.2976, 0.7892, 0.2382], ["V", "2i", 0.3907, 0.3091, 0.0929], ["O", "2i", 0.0855, 0.2336, 0.0904], ["O", "2i", 0.4697, 0.8236, 0.8021], ["F", "2i", 0.1405, 0.5981, 0.4105], ["F", "2i", 0.2678, 0.015, 0.4959], ["F", "2i", 0.2715, 0.149, 0.851], ["F", "2i", 0.2863, 0.5225, 0.9563], ["F", "2i", 0.452, 0.4489, 0.703]], "relaxed_in": "r²SCAN", "starting_structure": "a measured one from the Crystallography Open Database"}, "values": {"static_permittivity": 25.1, "electronic_permittivity": 3.66, "ionic_permittivity": 21.4, "refractive_index": 1.91, "principal_refractive_indices": [1.849, 1.895, 1.992], "birefringence": 0.143, "reflectance_below_the_gap": 0.098, "electronic_polarisability_Å3_per_formula_unit": 16.2, "static_permittivity_tensor": [[26.1, -2.6, -4.0], [-2.6, 24.7, 3.3], [-4.0, 3.3, 24.5]], "electronic_permittivity_tensor": [[3.9, -0.13, 0.08], [-0.13, 3.51, -0.11], [0.08, -0.11, 3.56]], "born_charges_e": [{"site": "Pb1", "mean": 3.46, "tensor": [[3.52, -0.14, -0.13], [-0.24, 3.45, -0.11], [0.04, 0.14, 3.39]]}, {"site": "Pb2", "mean": 3.38, "tensor": [[3.27, -0.1, 0.13], [0.17, 3.28, -0.08], [-0.25, -0.14, 3.59]]}, {"site": "V", "mean": 4.26, "tensor": [[4.85, -0.46, 0.04], [-0.52, 3.85, 0.17], [0.01, 0, 4.1]]}, {"site": "O1", "mean": -1.71, "tensor": [[-3.09, -0.67, 0.17], [-0.19, -0.62, 0.09], [-0.13, 0.01, -1.42]]}, {"site": "O2", "mean": -1.85, "tensor": [[-2.06, 1.21, -1.18], [0.82, -2.11, 0.72], [-0.98, 0.76, -1.39]]}, {"site": "F1", "mean": -1.59, "tensor": [[-1.26, 0.01, 0.59], [-0.14, -2.19, 0.37], [0.78, 0.21, -1.33]]}, {"site": "F2", "mean": -1.71, "tensor": [[-1.62, 0.03, -0.22], [0.03, -1.64, -0.05], [-0.1, -0.02, -1.87]]}, {"site": "F3", "mean": -1.39, "tensor": [[-1.11, 0.02, 0.53], [-0.06, -0.95, -0.5], [0.48, -0.55, -2.1]]}, {"site": "F4", "mean": -1.47, "tensor": [[-1.58, -0.21, 0.18], [-0.28, -1.67, 0.13], [0.24, 0.24, -1.16]]}, {"site": "F5", "mean": -1.38, "tensor": [[-0.93, 0.32, -0.11], [0.4, -1.41, -0.74], [-0.08, -0.66, -1.79]]}], "infrared_active_frequencies_cm-1": [56, 58, 76, 80, 92, 103, 124, 132, 148, 163, 173, 184, 207, 225, 240, 262, 297, 310, 324, 340, 350, 363, 412, 505, 538, 869, 916], "permittivity_that_each_adds": [2.8, 2.72, 4.38, 1.88, 4.34, 0.43, 0.16, 1.17, 0.19, 0.16, 0.68, 0.33, 0.18, 0.34, 0.04, 0.57, 0.04, 0.04, 0.09, 0.05, 0.06, 0.06, 0.02, 0.25, 0.14, 0.25, 0.06], "other_optical_frequencies_cm-1": [48, 56, 58, 67, 88, 99, 105, 112, 117, 124, 142, 168, 189, 197, 204, 220, 242, 248, 265, 273, 318, 344, 355, 370, 378, 415, 489, 523, 858, 930], "highest_polar_longitudinal_frequency_cm-1": 953}, "ground_state": {"method": "r²SCAN", "program": "dft", "energy_above_hull_meV_per_atom": 0, "magnetic_order": "none"}, "notes_on_the_results": {"notes": ["Of the 21.4 that the ions add to the mean permittivity, 4.38 comes from the vibration at 76 cm⁻¹ (kinetic energy 45% Pb and 37% F), 4.34 from that at 92 cm⁻¹ (39% Pb, 37% F, 13% V and 11% O) and 2.80 from that at 56 cm⁻¹ (73% Pb and 12% F). The polar vibrations' mean frequency, weighted by what each adds and taken over inverse squares, is 79 cm⁻¹.", "The lowest optical vibration's kinetic energy is 97% Pb, and the highest one's 80% O and 19% V.", "The structure's symmetry forbids piezoelectricity."]}, "run_times": {"this_property": ["r²SCAN DFPT Γ-point phonons, permittivity and Born charges with their ground state (20 atoms, 60 k-points, further k-points of its own for the field's response): 43 s on 16 vCPUs (AMD EPYC)."]}}